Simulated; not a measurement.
{"formula": "Fe2Mo3O8", "space_group": "P6_3mc", "property": "relaxed structure and ground state", "method": {"name": "r²SCAN+rVV10", "program": "dft", "in_general": "The crystal is relaxed with density functional theory in a plane-wave PAW code, using r²SCAN+rVV10, with spin. That is r²SCAN, a meta-GGA functional, with the nonlocal rVV10 term for dispersion forces. DFT starts from a learned potential's guess (PET-MAD or PET-OMat) where that lies near the starting structure, and from the starting structure too where the guess goes far. A few collinear magnetic orders are tried wherever a moment survives, and the relaxation keeps the starting symmetry unless such an order lowers it. All this is at 0 K, for perfectly ordered crystals, without zero-point energy, spin–orbit coupling or a Hubbard U.", "caveats": ["The ground state's runs didn't search the filling of the open d or f shell, so a state of lower energy, perhaps with a gap, may have been missed."]}, "values": {"volume_Å3_per_atom": 10.89, "density_g_per_cm3": 6.18, "formation_energy_eV_per_atom": -1.93, "cohesive_energy_eV_per_atom": 5.83, "band_gap_eV": 0.1, "least_direct_gap_eV": 0.12, "magnetic_order": "antiferromagnetic", "net_spin_moment_μB_per_formula_unit": 0.0, "largest_atomic_spin_moment_μB": 3.52}, "structure": {"cell": {"a": 5.763, "c": 9.849}, "sites": [["Fe", "2b", "1/3", "2/3", 0], ["Fe", "2b", "1/3", "2/3", 0.4306], ["Mo", "6c", 0.1448, 0.8552, 0.6984], ["O", "2a", 0, 0, 0.0551], ["O", "2b", "1/3", "2/3", 0.8027], ["O", "6c", 0.1691, 0.8309, 0.3175], ["O", "6c", 0.4886, 0.5114, 0.5795]], "relaxed_in": "r²SCAN+rVV10", "starting_structure": "a measured one from the Crystallography Open Database", "before_relaxation": {"space_group": "P6_3mc", "cell": {"a": 5.781, "c": 10.06}, "sites": [["Fe", "2b", "1/3", "2/3", 0], ["Fe", "2b", "1/3", "2/3", 0.4384], ["Mo", "6c", 0.146, 0.854, 0.7004], ["O", "2a", 0, 0, 0.0581], ["O", "2b", "1/3", "2/3", 0.8018], ["O", "6c", 0.1665, 0.8335, 0.3152], ["O", "6c", 0.4872, 0.5128, 0.5859]]}}, "measured": ["Measured at an unlisted temperature: a = 5.781 Å and c = 10.060 Å (Kanazawa and Sasaki, Acta Crystallographica C, 1986; COD 9007714). The relaxed volume is 2.7% smaller. In the measured cell, the relaxed fractional coordinates put every atom within 0.06 Å of its measured place."], "notes_on_the_results": {"notes": ["Relaxed Fe₂Mo₃O₈: space group P6_3mc, 26 atoms in the primitive cell, 10.89 Å³ per atom, 6.18 g/cm³", "Neighbours: Fe1 has 4 O at 1.94 Å [FeO₄ tetrahedron, angles 105 to 114°]. Fe2 has 6 O (3 at 1.98 and 3 at 2.13 Å) [FeO₆ octahedron, angles 78 to 95°]. Mo has 6 O at 1.97 to 2.14 Å and 2 Mo at 2.50 Å [MoO₆ octahedron, angles 79 to 101°]. O1 has 3 Mo at 2.02 Å. O2 has 1 Fe at 1.94 Å and 3 Mo at 2.14 Å. O3 has 2 Mo at 1.97 Å and 1 Fe at 1.98 Å. O4 has 2 Fe at 1.94 and 2.13 Å and 2 Mo at 2.10 Å. The shortest Fe–Mo distance is 3.24 Å and Fe–Fe 3.40 Å.", "DFT ends in this structure both from the starting structure and from a learned potential's guess.", "Formation energy: −1.930 eV per atom, from ferromagnetic bcc Fe (space group Im-3m), bcc Mo (space group Im-3m) and O₂ molecules.", "Magnetism: antiferromagnetic, with no net moment. Spins are opposed in all of the Fe1–Fe2 pairs at 3.40 Å and in none at 4.24 Å. The spins form alternating (100) layers, 1.7 to 3.3 Å apart. The moments within atomic spheres, whose radii are about 0.4 of each atom's shortest bond and so grow with it, are Fe1 ±3.35; Fe2 ±3.52; Mo ±0.08; O2 ±0.06; O3 ±0.05 and ±0.03; O4 ±0.03 μB.", "This is the lowest state found from 22 collinear starts. On one structure close to the final one, rougher runs with fewer k-points give the states these energies in meV per Fe, by the share of Fe1–Fe2 pairs that are opposed: this order (all at 3.33 Å, all at 3.42 Å and none at 4.27 Å), −12.9; all at 3.33 Å, all at 3.42 Å and all at 4.27 Å, −10.1; parallel, 0; none at 3.33 Å, all at 3.42 Å and all at 4.27 Å, +2.8. With each relaxed and with the full k-points, this state lies 10.3 meV per Fe below parallel spins. The list leaves out further states, from +9.2 up.", "The starting symmetry leaves electrons in a partly filled degenerate level, so strains that split it were tried too, and led to this state. Parallel spins weren't found with the same distortion, so the small difference between the two may hold more than a coupling of the spins, and isn't counted as one.", "That distortion shifts atoms by up to 0.04 Å, which is averaged out in the structure above. Before that averaging, Fe2 has 6 O at 1.96 to 2.17 Å.", "Band gap (r²SCAN+rVV10): 0.10 eV, indirect, from a point near k = (0.25, 0.25, 0.5) to a point near k = (0.36, 0.28, 0.5). At their nearest, the two edges' k-points lie 0.24 Å⁻¹ apart. The least direct gap is 0.12 eV, at a point near k = (0.32, 0.32, 0.5). Here k is in the reciprocal axes of the conventional cell."]}, "run_times": {"this_calculation": ["r²SCAN+rVV10 single point, 2 runs (26 atoms, 48 k-points, spin-polarised): 90 s to 1.8 min each on 4 vCPUs (AMD EPYC).", "r²SCAN+rVV10 single point, 20 runs (spin-polarised): from 17 s to 4.4 min (both of those: 26 atoms, 75 k-points, light settings) on 16 vCPUs (AMD EPYC), summing to 21 min.", "r²SCAN+rVV10 relaxation, 6 runs (26 atoms, spin-polarised): from 2.3 min (196 k-points, 5 steps) to 7.8 min (144 k-points, 10 steps) on 16 vCPUs (AMD EPYC), summing to 24 min.", "r²SCAN+rVV10 relaxation, with its SCF unconverged (26 atoms, 75 k-points, spin-polarised, 1 step): 1.8 min on 16 vCPUs (AMD EPYC).", "r²SCAN+rVV10 single point, 3 runs (26 atoms, light settings): from 13 s (75 k-points) to 18 s (48 k-points, spin-polarised) on 4 vCPUs (AMD EPYC), summing to 48 s.", "r²SCAN+rVV10 single point, 39 runs (spin-polarised): from 9 s (26 atoms, 48 k-points, light settings) to 3.4 min (52 atoms, 250 k-points) on 16 vCPUs, summing to 36 min.", "r²SCAN+rVV10 relaxation, 19 runs (spin-polarised): from 37 s (26 atoms, 144 k-points, 2 steps) to 8.5 min (52 atoms, 72 k-points, 8 steps) on 16 vCPUs, summing to 40 min.", "r²SCAN+rVV10 single point with band energies, 2 runs (26 atoms, 144 k-points, spin-polarised): 39 s (bands at 19 k-points) and 70 s (bands at 114 k-points) on 16 vCPUs (AMD EPYC).", "Together these used 34 vCPU-hours."]}}